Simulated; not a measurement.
{"formula": "FePt4ZnGa2", "space_group": "P4/mmm", "property": "Bader charges", "method": {"name": "r²SCAN, with Bader's analysis of the density", "program": "our DFT code", "known_error": "In our tests on over 100 crystals, our DFT code's and VASP's mean charges of an element differed by 0.01 e in the median, and by about 0.3 e at most, in perchlorates, where our DFT code's match a calculation with all the electrons."}, "notes": ["Sites are numbered by element in the order of the structure's list, and are given only where an element's atoms differ by 0.05 e or more.", "A Bader charge is not an oxidation state: in a salt it's usually smaller, and in an alloy it also counts how the atoms share the space.", "Our own script averages the atoms' charges, and gives any maximum of the density on a bond between two like atoms of a non-metal or metalloid to those atoms.", "Electrons between the atoms, as in an electride, count as an atom's unless the density has a maximum there.", "The values leave out spin–orbit coupling.", "The remaining notes are on the crystal's structure and ground state.", "r²SCAN puts the magnetic metals Cr, Fe and Co too low in energy beside many of their compounds, so one that has been made can seem unstable, most of all where that element is among its competing phases.", "r²SCAN can give a metal moments that are too large, or that the real one lacks, and can choose the wrong order."], "values": {"mean_charges_e": {"Fe": 0.87, "Pt": -0.8, "Zn": 0.69, "Ga": 0.83}, "charges_of_unlike_sites_e": {"Ga1": 0.8, "Ga2": 0.86}, "mean_basin_volumes_Å3": {"Fe": 9.8, "Pt": 18.6, "Zn": 10.1, "Ga": 10.7}}, "structure": {"cell": {"a": 4.544, "c": 5.597}, "sites": [["Fe", "1a", 0, 0, 0], ["Pt", "4i", 0, 0.5, 0.2476], ["Zn", "1d", 0.5, 0.5, 0.5], ["Ga", "1b", 0, 0, 0.5], ["Ga", "1c", 0.5, 0.5, 0]], "relaxed_in": "r²SCAN", "starting_structure": "a calculated one from the Open Quantum Materials Database"}, "ground_state": {"method": "r²SCAN", "program": "our DFT code", "energy_above_hull_meV_per_atom": 69, "magnetic_order": "antiferromagnetic"}, "run_times": {"this_property": ["Our DFT code, r²SCAN single point with Bader charges (16 atoms, 384 k-points, spin-polarised): 28 s on 16 vCPUs (AMD EPYC)."]}}